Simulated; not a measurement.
{"material": "amorphous Si₃N₄", "defect": "Zr in place of Si", "method": "These results are calculated by density functional theory, in the hybrid HSE06 unless a key names another functional. The film is modelled by 6 periodic cells, with no surface, which were chosen from 32 for a low energy, a wide gap and few dangling bonds. First learned NEP potentials quenched them from the melt at about 20 K/ps and a chosen density, with springs against gas molecules, and the learned PET-MAD-S 1.6 annealed those. r²SCAN then aged each by keeping whichever of over 100 local disturbances lowered it, and r²SCAN+rVV10 relaxed it to zero stress. Plain r²SCAN then relaxed its atoms once more. Each site is a random Si atom of a cell. The film only relaxes about the defect, and isn't melted or annealed with it, so an impurity that was there during growth may be bonded otherwise. Our plane-wave PAW DFT code relaxed each charge at fixed volume and spin, first in r²SCAN (500 eV) from distorted starts and from the neighbouring charges' structures, and then in HSE06 (450 eV) from the best of those, at Γ. Spin–orbit coupling and zero-point motion are left out. Charged cells have Kumagai and Oba's correction, and vertical levels that of Gake et al., both in our own code, with the film's dielectric constants from perturbation theory in r²SCAN, at Γ in one to three of its cells.", "known_error": "In our tests, mostly on vacancies, H and main-group guests in oxides and nitrides, a site's thermodynamic level in HSE06 moved by 0.05 eV in VASP at the same structures (root mean square), by 0.2 in a cell four times as large, and by 0.2 with 60% more starts, which moved a mean of six sites by 0.1. Most hardly moved, and a few by 1 eV or more. Those starts moved HSE06's vertical levels by 0.4 eV, and formation energies in both HSE06 and r²SCAN by 0.2, apart from two sites in Si₃N₄. Where we compared them, HSE06's gaps of such cells lay from about 1.5 eV under measured ones (SiO₂ and AlN) to about 1 over (Nb₂O₅), so whether a level near an edge is in a real film's gap isn't settled.", "check_against_measurements": "We found no measured level of an identified defect in an amorphous nitride. In HSE06, eleven vertical levels in amorphous oxides were 0.9 eV from measured absorption, photoemission and detrapping energies (root mean square), which misses our bar of 0.6, though an absorption also has the attraction that these leave out. The error in a change was 1.2 eV, against 2.1 for predicting none. HSE06's thermodynamic levels in two silicate glasses failed against redox potentials in melts: under 80% of pairs were in order, and changes were worse than predicting none. A melt compensates each charge and these cells don't, and the errors follow the defect's charge, by about 1 eV for each unit.", "definitions": "A level is the Fermi level at which two relaxed charges are equal in energy, whatever barrier lies between them. A vertical level keeps the atoms of its first charge, and has no attraction between electron and hole. Each method's edges are its own highest filled and lowest empty levels of the same cell with nothing added. They can be tail states, and they and the film's own traps can lie on the miscoordinated atoms that a fast quench leaves. U is the level at which a charge gains an electron less that at which it loses one. It is given only at sites where every carrier is on or beside the defect, and the spin on the Zr changes in both steps with no bond between anions made or broken, so its mean needn't be the difference of the mean levels. A carrier counts as spread if under about half of it lies in a sphere of 15 atoms' volume. So small a cell can't hold a shallow, hydrogen-like state. A state with no unpaired electron is spin-restricted. Each method has its own state of each charge, which is the lowest that it found, except that one with a spread carrier has to be 0.7 eV lower to count, and one with a carrier trapped elsewhere 0.5 eV. Charges that weren't tried can be lower, as the film itself can trap further carriers. A bond is any contact within 0.45 Å of the covalent radii's sum that no third atom bridges at over 80°. Formation energies have the Fermi level at the method's own valence edge, and exchange atoms with ω-Zr and Si. They leave out what the glass itself gained, where undoing the defect shows a gain. If the Zr held all the change, its formal valence would be the charge plus 4. An atom's spin or share is that in its Voronoi cell.", "charges_tried": ["+1", "0", "−1"], "site": "2 of 6", "place_angstrom": [0.37, 1.46, 0.15], "bonds_of_the_Si_that_was_there_in_r2scan": "N at 1.72, N at 1.73, N at 1.73, N at 1.88 Å", "the_host_cells_atoms_by_number_of_bonds_in_r2scan": {"N": {"2": 1, "3": 60, "4": 3}, "Si": {"4": 46, "5": 2}}, "structure_before_relaxing_made_from_the_r2scan_host": {"lattice_angstrom": [[10.619, -0.158, -0.106], [-0.158, 10.69, -0.141], [-0.106, -0.141, 10.479]], "positions_angstrom": {"N1": [0.55, 4.46, 7.62], "N2": [4.6, 6.64, 1.6], "N3": [0.06, 0.04, 9.48], "N4": [8.17, 7.61, 5.54], "N5": [5.01, 1.41, 7.91], "N6": [9.99, 6.92, 7.73], "N7": [3.79, 0.19, 2.84], "N8": [1.54, 6.43, 2.78], "N9": [5.34, 2.45, 2.53], "N10": [9.63, 4.79, 9.61], "N11": [8.57, 9.39, 0.23], "N12": [2.85, 2.61, 3.83], "N13": [8.96, 4.4, 1.33], "N14": [6.06, 8.9, 1.23], "N15": [9.39, 5.34, 3.94], "N16": [0.97, 1.73, 7.36], "N17": [8.9, 1.53, 7.37], "N18": [7.3, 2.91, 9.3], "N19": [1.65, 4.62, 5.12], "N20": [2.07, 8.1, 8.61], "N21": [0.48, 9.07, 1.73], "N22": [0.34, 3.34, 2.8], "N23": [2.88, 5.61, 7.9], "N24": [4.03, 3.67, 6.18], "N25": [1.42, 6.94, 6.08], "N26": [4.28, 9.87, 5.14], "N27": [3.47, 9.45, 0.34], "N28": [5.15, 1.53, 4.97], "N29": [1.36, 10.52, 4.1], "N30": [-0.05, 8.21, 4.43], "N31": [8.09, 2.64, 3.16], "N32": [10.11, 2.69, 4.92], "N33": [9.4, 1.93, 0.3], "N34": [3.03, 3.09, 8.62], "N35": [6.72, 2.96, 6.47], "N36": [8.3, 8.12, 2.8], "N37": [1.63, 1.11, 1.49], "N38": [6.93, 7.29, 7.66], "N39": [3.98, 5.3, 3.74], "N40": [2.85, 8.22, 4.15], "N41": [4.43, 7.19, 9.51], "N42": [4.89, 9.41, 8.45], "N43": [5.58, 4.73, 8.1], "N44": [5.77, 7.71, 4.06], "N45": [2.2, 6.57, 0.4], "N46": [4.1, 1.62, 0.25], "N47": [9.72, 0.06, 5.54], "N48": [6.36, 5.55, 5.37], "N49": [7.35, 0.08, 9.34], "N50": [6.81, -0.2, 6.52], "N51": [6.74, 5.3, 2.7], "N52": [0.83, 9.57, 6.78], "N53": [9.88, 0.44, 2.74], "N54": [7.0, 0.95, 1.13], "N55": [2.98, 3.95, 1.55], "N56": [4.83, 7.48, 6.45], "N57": [7.17, 5.92, -0.07], "N58": [9.87, 6.99, 0.83], "N59": [8.34, 4.55, 7.32], "N60": [5.41, 4.22, 0.36], "N61": [8.78, 9.35, 7.65], "N62": [2.68, 0.18, 8.81], "N63": [6.59, 10.54, 3.47], "N64": [0.72, 2.88, 10.04], "Si65": [0.19, 9.79, 5.16], "Si66": [4.62, 8.1, 0.63], "Si67": [0.58, 10.62, 2.52], "Si68": [3.36, 0.32, 1.18], "Si69": [1.91, 2.86, 2.38], "Si70": [5.16, 2.37, 6.41], "Si71": [6.01, 0.01, 8.06], "Si72": [3.22, 4.07, 4.69], "Si73": [8.54, 7.73, 7.23], "Si74": [5.89, 0.03, 5.09], "Si75": [6.84, 1.52, 2.72], "Si76": [4.31, 8.19, 5.04], "Si77": [7.69, 1.59, 10.31], "Si78": [8.51, -0.06, 6.72], "Si79": [5.98, 5.63, 1.19], "Si80": [5.6, 5.83, 3.87], "Si81": [3.21, 9.35, 9.07], "Si82": [0.13, 4.29, 4.31], "Si83": [1.45, 7.29, 4.33], "Si84": [6.7, 8.83, 2.92], "Si85": [3.69, 1.57, 9.02], "Si86": [9.71, 1.98, 3.33], "Si87": [8.93, 9.93, 9.21], "Si88": [9.95, 3.58, 0.15], "Si89": [8.23, 4.39, 2.87], "Si90": [1.65, 5.39, 6.66], "Si91": [4.47, 3.08, 1.15], "Si92": [3.94, 4.32, 7.79], "Si93": [1.3, 3.11, 8.44], "Si94": [10.22, 1.64, 6.21], "Si95": [6.99, 10.07, 0.37], "Si96": [4.25, 1.71, 3.57], "Si97": [9.39, 8.5, 1.46], "Si98": [3.05, 5.73, 2.02], "Si99": [9.09, 7.19, 4.14], "Si100": [6.51, 7.19, 5.89], "Si101": [1.14, 0.17, 8.07], "Si102": [8.85, 5.76, 0.32], "Si103": [7.93, 2.86, 7.65], "Si104": [2.77, 6.66, 9.3], "Si105": [0.94, 7.31, 1.36], "Si106": [5.31, 7.75, 8.09], "Si107": [6.71, 4.64, 6.7], "Si108": [2.96, 9.94, 4.0], "Si109": [6.38, 4.36, 9.57], "Si110": [0.9, 7.96, 7.35], "Si111": [9.78, 5.19, 8.0], "Zr112": [0.37, 1.46, 0.15]}}, "gap_in_hse06_ev": 4.48, "gap_in_r2scan_ev": 3.59, "levels": [{"charges": "+1/0", "above_valence_edge_in_hse06_ev": 0.24, "below_conduction_edge_in_hse06_ev": 4.23, "above_valence_edge_in_r2scan_ev": -0.2, "notes_on_hse06": ["Here the spin changes on the atoms beside the Zr, and hardly on the Zr itself."]}, {"charges": "0/−1", "above_valence_edge_in_hse06_ev": 3.72, "below_conduction_edge_in_hse06_ev": 0.76, "above_valence_edge_in_r2scan_ev": 3.0}], "vertical_levels": [{"from_charge": "+1", "to_charge": "0", "above_valence_edge_in_hse06_ev": 1.23, "below_conduction_edge_in_hse06_ev": 3.25}, {"from_charge": "0", "to_charge": "−1", "above_valence_edge_in_hse06_ev": 4.48, "below_conduction_edge_in_hse06_ev": -0.01, "notes_on_hse06": ["Here it lies within the conduction band."]}, {"from_charge": "−1", "to_charge": "0", "above_valence_edge_in_hse06_ev": 2.12, "below_conduction_edge_in_hse06_ev": 2.36}], "states_in_hse06": [{"charge": "+1", "unpaired_electrons": 1, "carriers": "on or beside the defect", "lowest_of_the_charges_tried_at_fermi_levels": "below 0.24 eV", "formation_energy_in_r2scan_ev": -0.65, "correction_included_in_hse06_ev": 0.39, "bonds_of_the_added_Zr": "N at 1.99, N at 2.01, N at 2.13, N at 2.23, N at 2.27, N at 2.83 Å", "atoms_with_most_spin": [{"atom": "N64", "spin": 0.62, "from_the_added_atom_angstrom": 2.2, "bonds": "Si at 1.78, Si at 1.80, Zr at 2.23 Å"}, {"atom": "N33", "spin": 0.26, "from_the_added_atom_angstrom": 2.0, "bonds": "Si at 1.68, Si at 1.71, Zr at 2.01 Å"}], "unpaired_electrons_tried_in_either_method": [1], "starts": {"HSE06": 3, "r²SCAN": 8}, "largest_force_ev_per_angstrom": 0.013, "relaxed_positions_of_atoms_that_moved_over_0.15_angstrom": {"N3": [-0.04, -0.17, 9.32], "N7": [3.93, 0.13, 2.92], "N11": [8.63, 9.54, 0.25], "N18": [7.18, 2.92, 9.2], "N33": [9.23, 2.09, 0.15], "N37": [1.92, 1.1, 1.74], "N53": [10.06, 0.54, 2.56], "N61": [8.65, 9.31, 7.55], "Si67": [0.78, 10.62, 2.67], "Si68": [3.49, 0.32, 1.27], "Si77": [7.53, 1.62, 10.2], "Si87": [8.82, 9.87, 9.09], "Zr112": [0.17, 1.01, 0.53]}}, {"charge": "0", "unpaired_electrons": 0, "lowest_of_the_charges_tried_at_fermi_levels": "above 0.24 eV and below 3.72 eV", "formation_energy_in_r2scan_ev": -0.85, "bonds_of_the_added_Zr": "N at 1.99, N at 2.00, N at 2.11, N at 2.16, N at 2.35 Å", "unpaired_electrons_tried_in_either_method": [0], "starts": {"HSE06": 1, "r²SCAN": 9}, "largest_force_ev_per_angstrom": 0.053, "relaxed_positions_of_atoms_that_moved_over_0.15_angstrom": {"N3": [-0.05, -0.12, 9.34], "N7": [3.94, 0.13, 2.92], "N18": [7.15, 2.9, 9.2], "N33": [9.12, 2.1, 0.26], "N37": [1.93, 1.1, 1.75], "N53": [10.06, 0.55, 2.54], "Si67": [0.77, 10.63, 2.62], "Si68": [3.49, 0.33, 1.27], "Si77": [7.5, 1.62, 10.24], "Si87": [8.82, 9.89, 9.11], "Zr112": [0.19, 1.2, 0.46]}}, {"charge": "−1", "unpaired_electrons": 1, "carriers": "on or beside the defect", "lowest_of_the_charges_tried_at_fermi_levels": "above 3.72 eV", "formation_energy_in_r2scan_ev": 2.15, "correction_included_in_hse06_ev": 0.01, "bonds_of_the_added_Zr": "N at 2.00, N at 2.05, N at 2.13, N at 2.23, N at 2.37 Å", "atoms_with_most_spin": [{"atom": "Si87", "spin": 0.31, "from_the_added_atom_angstrom": 2.6, "bonds": "N at 1.68, N at 1.70, N at 1.74, N at 2.20 Å"}, {"atom": "Zr112", "spin": 0.2}, {"atom": "N3", "spin": 0.13, "from_the_added_atom_angstrom": 2.1, "bonds": "Si at 1.69, Si at 1.70, Zr at 2.05 Å"}], "other_minima": [{"uncorrected_energy_over_this_in_hse06_ev": -0.39, "unpaired_electrons": 1, "carriers": "some trapped elsewhere in the film"}], "unpaired_electrons_tried_in_either_method": [1], "starts": {"HSE06": 2, "r²SCAN": 9}, "largest_force_ev_per_angstrom": 0.012, "relaxed_positions_of_atoms_that_moved_over_0.15_angstrom": {"N3": [0.19, -0.32, 9.4], "N7": [3.92, 0.13, 2.9], "N13": [9.06, 4.57, 1.39], "N18": [7.14, 2.88, 9.19], "N33": [9.08, 2.23, 0.33], "N37": [1.89, 1.09, 1.71], "N42": [4.78, 9.35, 8.33], "N49": [7.07, 0.04, 9.35], "N53": [10.04, 0.56, 2.53], "Si67": [0.74, 10.63, 2.59], "Si77": [7.52, 1.57, 10.22], "Zr112": [0.07, 1.21, 0.42]}}]}